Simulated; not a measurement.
{"formula": "Ir5CuZn6", "space_group": "Cmmm", "property": "Mössbauer parameters", "of": {"nucleus": "193Ir"}, "method": {"name": "r²SCAN", "program": "dft", "known_error": "These runs use's own PAW data, which differ from the ground state's."}, "notes": ["Spin–orbit coupling is left out, which can move the gradients at and beside Ir. In our tests it moved some heavy elements' by next to nothing, and Bi's in Bi₂Se₃ by over half."], "caution": "Some of these results are doubtful; see the notes after them.", "values": {"sites": {"Ir1": {"isomer_shift_mm_per_s": -0.91, "quadrupole_splitting_mm_per_s": 1.31, "Vzz_1e21_V_per_m2": 8.51, "asymmetry": 0.08, "Vzz_axis": "along c"}, "Ir2": {"isomer_shift_mm_per_s": -1.17, "quadrupole_splitting_mm_per_s": 0.16, "Vzz_1e21_V_per_m2": 0.97, "asymmetry": 0.48, "Vzz_axis": "along b"}, "Ir3": {"isomer_shift_mm_per_s": -1.17, "quadrupole_splitting_mm_per_s": -0.39, "Vzz_1e21_V_per_m2": -2.49, "asymmetry": 0.2, "Vzz_axis": "along c"}}, "mean_isomer_shift_mm_per_s": -1.12}, "structure": {"cell": {"a": 4.206, "b": 12.619, "c": 6.052}, "sites": [["Ir", "2a", 0, 0, 0], ["Ir", "4i", 0, 0.3358, 0], ["Ir", "4j", 0, 0.3352, 0.5], ["Cu", "2d", 0, 0, 0.5], ["Zn", "4l", 0, 0.5, 0.2534], ["Zn", "8n", 0, 0.1665, 0.2499]], "relaxed_in": "r²SCAN", "starting_structure": "a calculated one from the Alexandria database"}, "ground_state": {"method": "r²SCAN", "program": "dft", "energy_above_hull_meV_per_atom": 40, "magnetic_order": "none"}, "notes_on_the_results": {"notes": ["The parameters are for atoms at rest. Velocities are for the γ ray of 73 keV. The splitting has the sign of eQVzz, for the ground level's tabulated quadrupole moment Q of +751 mb (Stone, IAEA, INDC(NDS)-0833, 2021). A site's number counts its element's sites in the structure's order.", "At Ir2, a coarser mesh of k-points changes the quadrupole splitting by 0.01 mm/s.", "At Ir3, a coarser mesh of k-points changes the quadrupole splitting by 0.04 mm/s.", "By Löwdin's projections in the DFT code, Ir1's d orbitals hold 8.52 electrons, and dxy + dx²−y² − (dxz + dyz)/2 − dz² is −0.18, with z along the axis of Vzz; Ir2's d orbitals hold 8.46 electrons, and dxy + dx²−y² − (dxz + dyz)/2 − dz² is +0.01, with z along the axis of Vzz; Ir3's d orbitals hold 8.53 electrons, and dxy + dx²−y² − (dxz + dyz)/2 − dz² is +0.08, with z along the axis of Vzz. These counts move charge from anions to cations, so they compare only between sites with like neighbours, and to about 0.03 electron. A positive imbalance makes Vzz more positive, but uneven p orbitals, which aren't counted, often outweigh it.", "The isomer shift is against Ir metal, from the density at the nucleus by a straight line that is fitted to the measured shifts of 7 sites. So few sites make the known error itself unsure, and five of them are complex ions, which we calculated in salts of our own choice."]}, "run_times": {"this_property": ["r²SCAN single point with electric field gradients (12 atoms, 1,152 k-points): 2.0 min on 4 vCPUs (Intel Xeon).", "r²SCAN single point with electric field gradients on a coarser k-mesh as a check (12 atoms, 540 k-points): 68 s on 4 vCPUs (Intel Xeon).", "r²SCAN single point (12 atoms, 540 k-points): 92 s on 4 vCPUs (Intel Xeon).", "Together these used 19 vCPU-minutes."]}}